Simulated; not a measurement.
{"formula": "Rh2PdGe2", "space_group": "P4/mbm", "property": "relaxed structure and formation energy", "method": {"name": "r²SCAN", "program": "dft", "known_error": "On alloys and other crystals with few anions or none in our tests, it missed measured formation enthalpies by 0.05 eV per atom and volumes by 1.5% on average. Its competing phases and elements may have used any of our builds. Put on one zero, their energies agreed within 0.13 meV per atom in nine of ten, but about one magnetic run in fifty ended in another state."}, "notes": ["A learned potential took the relaxation's first steps, and DFT finished it. No distortion of lower symmetry was looked for, except any that an order of spins or orbitals brings, so the crystal may be unstable against one.", "The hull is built from a list of measured and predicted phases of these elements, in the same method. Most of those were relaxed by a learned potential and then loosely by DFT, which in a few left the potential's cell as it was.", "In our tests the cohesive energies of 22 transition metals missed by 0.4 eV per atom on average, and a compound carries its elements' errors in proportion.", "The states at the Fermi level are averaged over about 0.1 eV.", "The formation energy is relative to fcc Rh, fcc Pd (ferromagnetic in r²SCAN, unlike the real metal; the moments lower that metal by about 10 meV per Pd atom) and diamond Ge.", "Our list of phases has no other structure of this formula, so none was compared."], "values": {"formation_energy_eV_per_atom": -0.451, "energy_above_hull_meV_per_atom": 79, "cohesive_energy_eV_per_atom": 5.0, "band_gap_eV": 0.0, "states_at_fermi_level_per_eV_per_atom": 0.38, "unenhanced_sommerfeld_coefficient_mJ_per_K2_per_mol_of_atoms": 0.9, "density_g_per_cm3": 10.51, "volume_Å3_per_atom": 14.46, "magnetic_order": "none", "dimensions_of_bonding": 3, "is_polar": false, "nearest_neighbours_Å": {"Rh–Ge": 2.49, "Pd–Ge": 2.69}, "neighbours": {"Rh": "6 Ge (2 at 2.49 and 4 at 2.55 Å), 3 Rh (1 at 2.85 and 2 at 2.87 Å) and 4 Pd at 3.09 Å", "Pd": "4 Ge at 2.69 Å, 2 Pd at 2.87 Å and 8 Rh at 3.09 Å", "Ge": "6 Rh (2 at 2.49 and 4 at 2.55 Å), 2 Pd at 2.69 Å and 2 Ge at 2.87 Å"}, "lowest_mixture_of_other_formulas": [{"formula": "RhPdGe", "space_group": "Pnma", "share_of_atoms": 0.6, "formation_energy_eV_per_atom": -0.512, "structure_is_by_analogy": true}, {"formula": "RhGe", "space_group": "Pnma", "share_of_atoms": 0.4, "formation_energy_eV_per_atom": -0.558, "structure_is_from": "the Materials Project"}], "energy_above_that_mixture_meV_per_atom": 79}, "structure": {"cell": {"a": 7.1, "c": 2.868}, "sites": [["Rh", "4g", 0.1421, 0.6421, 0], ["Pd", "2b", 0, 0, 0.5], ["Ge", "4h", 0.3449, 0.8449, 0.5]], "relaxed_in": "r²SCAN", "before_relaxation": {"source": "a calculated one from the Alexandria database", "space_group": "P4/mbm", "cell": {"a": 7.16, "c": 2.9}, "sites": [["Rh", "4g", 0.1426, 0.6426, 0], ["Pd", "2b", 0, 0, 0.5], ["Ge", "4h", 0.3449, 0.8449, 0.5]]}}, "notes_on_the_results": {"notes": ["No lower state came from starting with parallel spins."]}, "run_times": {"relaxation_and_ground_state": ["The learned potential PET-MAD, first guess at the structure, which DFT may not use (10 atoms): 12 s on 4 vCPUs (Intel Xeon).", "r²SCAN single point, 5 runs (10 atoms): from 9 s (216 k-points, light settings) to 18 s (600 k-points) on 4 vCPUs (AMD EPYC), summing to 67 s.", "r²SCAN relaxation (10 atoms, 252 k-points, 4 steps): 17 s on 4 vCPUs (AMD EPYC).", "r²SCAN relaxation (10 atoms, 600 k-points, 4 steps): 9 s on 16 vCPUs (AMD EPYC).", "r²SCAN single point with band energies (10 atoms, 288 k-points, bands at 169 k-points): 12 s on 16 vCPUs (AMD EPYC).", "Together these used 12 vCPU-minutes."]}}